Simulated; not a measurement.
{"formula": "InGaPaCl6", "space_group": "P-31c", "property": "magnetic ground state among collinear orders", "method": {"name": "r²SCAN+rVV10", "program": "dft", "known_error": "On compounds of Ce, Yb and the actinides in our tests, it told rightly whether a magnet has a net moment or is an antiferromagnet in 29 of 41, and gave moments to 30 of 43 that have no magnetic order. Its competing phases and elements may have used any of our builds. Put on one zero, their energies agreed within 0.13 meV per atom in nine of ten, but about one magnetic run in fifty ended in another state."}, "notes": ["The moments are spins alone, and a site's is that within a sphere whose radius is about 0.4 of its atom's shortest bond.", "The values with spin–orbit coupling rest on a further run, with no atom moved and the spins started along c. All the others leave it out.", "Few compounds of Pa have been made, so a missing competing phase is likelier than usual.", "A partly filled 5f shell has several states in r²SCAN, and a calculation can end in one that is up to 0.1 eV per atom above the lowest, with another gap and another ranking of the magnetic orders.", "The moments on protactinium are the spins alone, without the orbital moment, which opposes the spin and is usually as large or larger. The real moments on protactinium, and their order, may be quite different, or they may vanish.", "This is the lowest state found from 12 collinear starts.", "r²SCAN puts the filled 5f levels of protactinium too high and the empty ones too low, so the real gap may be much wider than r²SCAN's, as it was by 1.5 to 2 eV in our tests of three dioxides.", "With spin–orbit coupling a gap in r²SCAN+rVV10 is usually too narrow, so it needn't be nearer the real one than the gap without."], "caution": "Some of these results are doubtful; see the notes after them.", "values": {"magnetic_order": "ferromagnetic", "kind_of_order_is_decided_in_this_method": false, "net_moment_μB_per_formula_unit": 1.0, "magnetisation_T": 0.04, "site_moments_μB": {"Pa": 0.93}, "with_spin_orbit": {"sizes_of_spin_moments_μB": {"Pa": 0.86}, "net_spin_moment_μB_per_formula_unit": 0.93}, "without_it_on_the_same_k_points": {"sizes_of_spin_moments_μB": {"Pa": 0.93}, "net_spin_moment_μB_per_formula_unit": 1.0}}, "structure": {"cell": {"a": 7.465, "c": 12.131}, "sites": [["In", "2b", 0, 0, 0], ["Ga", "2c", "1/3", "2/3", 0.25], ["Pa", "2d", "2/3", "1/3", 0.25], ["Cl", "12i", 0.0319, 0.3796, 0.6275]], "relaxed_in": "r²SCAN+rVV10", "starting_structure": "a calculated one from the Alexandria database"}, "ground_state": {"method": "r²SCAN+rVV10", "program": "dft", "energy_above_hull_meV_per_atom": 77}, "notes_on_the_results": {"notes": ["The magnetic order is undecided, since the lowest states are too close to rank with confidence. One of them has opposed spins and no net moment, and the values are for another. The spins lie 7.4 Å or more apart and hardly couple, so they would be paramagnetic at all but the lowest temperatures."]}}